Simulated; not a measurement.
{"formula": "TiSi2O6", "space_group": "Pbca", "property": "band gap", "method": {"name": "HSE06, without phonons or spin–orbit coupling, but for the values that name the coupling", "program": "dft"}, "caution": "The crystal's structure or ground state is in some doubt; see the notes after the results.", "values": {"band_gap_eV": 5.97, "gap_type": "direct", "valence_top_at": "Γ", "conduction_bottom_at": "Γ", "least_direct_gap_eV": 5.97, "band_gap_with_spin_orbit_eV": 5.96}, "structure": {"cell": {"a": 4.831, "b": 18.908, "c": 11.119}, "sites": [["Ti", "8c", 0.0188, 0.1257, 0.0108], ["Si", "8c", 0.1526, 0.7401, 0.8309], ["Si", "8c", 0.2815, 0.5074, 0.6705], ["O", "8c", 0.1071, 0.5124, 0.7954], ["O", "8c", 0.1912, 0.6839, 0.3964], ["O", "8c", 0.2023, 0.5724, 0.5829], ["O", "8c", 0.1707, 0.2331, 0.7071], ["O", "8c", 0.2442, 0.6779, 0.9221], ["O", "8c", 0.2181, 0.0672, 0.1051]], "relaxed_in": "r²SCAN", "starting_structure": "a calculated one from the Materials Project"}, "ground_state": {"method": "r²SCAN", "program": "dft", "energy_above_hull_meV_per_atom": 57, "band_gap_eV": 4.66, "magnetic_order": "none"}, "notes_on_the_results": {"notes": ["The gap with spin–orbit coupling is HSE06's, less the 0.01 eV that the coupling takes from the gap in r²SCAN on this structure.", "The remaining notes are on the crystal's structure and ground state.", "The crystal's relaxation moved far from the starting structure.", "Another structure of this formula, one from the Materials Project in space group C2/c, lies 33 meV per atom below the crystal."], "on_the_method": {"known_error": "In our tests on 35 oxides of early transition metals to which it gave over 4 eV, HSE06's gap was always wider than the measured one, mostly an edge of absorption, by 1.0 eV on average."}}, "run_times": {"this_property": ["HSE06 single point with band energies (72 atoms, 6 k-points, bands at 6 k-points): 53 s on 32 vCPUs (AMD EPYC).", "r²SCAN+SOC single point with band energies (72 atoms, 12 k-points, with a search for the band edges over many further k-points): 60 s on 16 vCPUs (AMD EPYC).", "Together these used 44 vCPU-minutes.", "Of these, the runs added for a study of the band edges with spin–orbit coupling (methods run: r²SCAN+SOC) used 16 vCPU-minutes.", "A calculation may also rest on runs that weren't added for it."]}}